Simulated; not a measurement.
{"formula": "Ni3S4", "space_group": "C2/m", "property": "orbital make-up of the electronic states", "method": {"name": "r²SCAN, with Löwdin's projections of the states", "program": "our DFT code", "known_error": "In our tests on 61 crystals, our DFT code and VASP agreed within 0.05 eV on a centre and 1 point on a share nine times in ten, but another choice of orbitals often changes a share by 10 to 60% of itself, and typically moves a centre by 0.1 eV, or by 0.3 for an early metal's d and 0.7 for a metal's p."}, "notes": ["Our DFT code projects the states on free atoms' orbitals, made orthogonal by Löwdin's method, and our own script averages over energy, so counts and shares are approximate.", "A shell's centre is the mean energy of the middle 80% of its filled states, over all its element's atoms, and its marks are the means around their 10% and 90% points. Its count includes its share of the bonds, so a formally empty shell has one too.", "Energies are from the Fermi level, and states are counted down to −12 eV, or −17 for S 3p. A shell may have gaps between its marks, so its centre is a mean and needn't be a level. Weight in a distant band can pull a mark far out, and the centre too.", "Densities of states are of both spins, and are converged to about 5%, except beside narrow peaks and in dips. Those at the Fermi level are averaged over about 0.1 eV, so beside a steep edge they take in its tail.", "The rest of the states lies in shells that aren't named, such as most elements' outer s, or in no orbital, as between the atoms. Most metals' empty p shells aren't projected on, so their neighbours' counts and shares take in part of that weight.", "The remaining notes are on the crystal's structure and ground state.", "Without a U, r²SCAN can turn an insulating sulfide or selenide with moments into a metal, as r²SCAN did GaV₄S₈ in our tests, though most such metals had no gap in HSE06 either.", "r²SCAN can give a metal moments that are too large, or that the real one lacks, and can choose the wrong order."], "structure": {"cell": {"a": 11.733, "b": 3.421, "c": 5.842, "beta": 118.38}, "sites": [["Ni", "2a", 0, 0, 0], ["Ni", "4i", 0.2628, 0, 0.2765], ["S", "4i", 0.1245, 0, 0.4538], ["S", "4i", 0.3642, 0, 0.0216]], "relaxed_in": "r²SCAN", "starting_structure": "a calculated one from the Alexandria database"}, "values": {"filled_shells": {"Ni 3d": {"electrons_per_atom": 8.5, "centre_eV": -2.72, "lower_mark_eV": -4.9, "upper_mark_eV": -1.2}, "S 3p": {"electrons_per_atom": 4.6, "centre_eV": -4.15, "lower_mark_eV": -6.6, "upper_mark_eV": -1.0}}, "states_at_the_fermi_level_per_eV_per_atom": 0.49, "mean_states_per_eV_per_atom_in_ranges_from_the_fermi_level": {"−1.5 to 0 eV": 0.64, "−0.3 to 0 eV": 0.51, "0 to 0.3 eV": 0.43, "0 to 1.5 eV": 0.58}, "shares_at_the_fermi_level_percent": {"S 3p": 57, "Ni 3d": 38, "the rest": 5}, "states_at_the_fermi_level_per_eV_per_atom_of_its_element": {"Ni 3d": 0.43, "S 3p": 0.49}}, "ground_state": {"method": "r²SCAN", "program": "our DFT code", "energy_above_hull_meV_per_atom": 82, "magnetic_order": "ferrimagnetic"}, "notes_on_the_results": {"notes": ["Within 1.5 eV of the Fermi level the density of states, per eV and atom and averaged over about 0.1 eV, is highest (1.11) at the lower end of that range. Within 1.5 eV of the Fermi level it is lowest (0.41) at +0.25 eV.", "The remaining notes are on the crystal's structure and ground state.", "The crystal lies 82 meV per atom above another structure of this formula, a measured one (COD 9009863) in space group Fd-3m."]}, "run_times": {"this_property": ["Our DFT code, r²SCAN single point with density of states (7 atoms, 847 k-points, 5,200-point k-mesh for the density of states, spin-polarised): 2.0 min on 16 vCPUs (Intel Xeon)."]}}